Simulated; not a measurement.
{"formula": "Er3GaS6", "space_group": "Cmc2_1", "property": "Bader charges", "method": {"name": "r²SCAN, with Bader's analysis of the density", "program": "our DFT code", "known_error": "In our tests on ten compounds of lanthanides with 4f in the core, our DFT code's charge on the lanthanide was 0.03 to 0.08 e higher than VASP's, and no other element's differed by more."}, "notes": ["Sites are numbered by element in the order of the structure's list, and are given only where an element's atoms differ by 0.05 e or more.", "A Bader charge is not an oxidation state: in a salt it's usually smaller, and in an alloy it also counts how the atoms share the space.", "Our own script averages the atoms' charges, and gives any maximum of the density on a bond between two like atoms of a non-metal or metalloid to those atoms.", "The remaining notes are on the crystal's structure and ground state.", "Er is calculated as trivalent, with its 4f electrons held in the core, so their moment and levels are left out. Its PAW file is pslibrary's, regenerated with an added f projector that was set by agreement with VASP.", "The gap in r²SCAN is usually too narrow, but the 4f levels that are left out, above all Pr's and Tb's, can really lie inside a wide gap, and make the real one narrower still."], "structure": {"cell": {"a": 10.581, "b": 13.147, "c": 6.39}, "sites": [["Er", "4a", 0, 0.0975, 0], ["Er", "8b", 0.1849, 0.4006, 0.09], ["Ga", "4a", 0, 0.2987, 0.6259], ["S", "4a", 0, 0.2826, 0.2739], ["S", "4a", 0, 0.4596, 0.7726], ["S", "8b", 0.1659, 0.232, 0.8067], ["S", "8b", 0.1628, 0.0311, 0.2936]], "relaxed_in": "r²SCAN", "starting_structure": "a measured one from the Crystallography Open Database"}, "values": {"mean_charges_e": {"Er": 1.99, "Ga": 1.31, "S": -1.22}, "charges_of_unlike_sites_e": {"S1": -1.15, "S2": -1.22, "S3": -1.17, "S4": -1.29}, "mean_basin_volumes_Å3": {"Er": 15.0, "Ga": 12.7, "S": 27.4}}, "ground_state": {"method": "r²SCAN", "program": "our DFT code", "energy_above_hull_meV_per_atom": 0, "magnetic_order_without_4f_moments": "none"}, "run_times": {"this_property": ["Our DFT code, r²SCAN single point with Bader charges (20 atoms, 90 k-points): 41 s on 4 vCPUs (AMD EPYC)."]}}